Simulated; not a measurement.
{"formula": "Ca2Pd(PO4)2", "space_group": "C2/m", "property": "relaxed structure and formation energy", "method": {"name": "r²SCAN", "program": "dft", "known_error": "On oxides and halides in our tests, it missed measured formation enthalpies by 0.07 eV per atom and volumes by 1% on average. Its competing phases and elements may have used any of our builds. Put on one zero, their energies agreed within 0.13 meV per atom in nine of ten, but about one magnetic run in fifty ended in another state."}, "notes": ["A learned potential took the relaxation's first steps, and DFT finished it. No distortion of lower symmetry was looked for, except any that an order of spins or orbitals brings, so the crystal may be unstable against one.", "The hull is built from a list of measured and predicted phases of these elements, in the same method. Most of those were relaxed by a learned potential and then loosely by DFT, which in a few left the potential's cell as it was.", "In our tests the cohesive energies of 22 transition metals missed by 0.4 eV per atom on average, and a compound carries its elements' errors in proportion.", "A label such as O1 counts that element's sites, in the structure's order.", "Our list of phases has no other structure of this formula, so none was compared.", "In our tests on compounds of Rh, Ir, Pd, Pt or Au with oxygen or a halogen, the gap in r²SCAN was typically 30 to 50% narrower than HSE06's, which may itself be too wide."], "caution": "Some of these results are doubtful; see the notes after them.", "values": {"formation_energy_eV_per_atom": -2.595, "energy_above_hull_meV_per_atom": 37, "cohesive_energy_eV_per_atom": 5.5, "band_gap_eV": 2.01, "gap_is_direct": true, "least_direct_gap_eV": 2.01, "density_g_per_cm3": 3.66, "volume_Å3_per_atom": 13.15, "magnetic_order": "none", "dimensions_of_bonding": 3, "is_polar": false, "nearest_neighbours_Å": {"P–O": 1.51, "Pd–O": 2.01, "Ca–O": 2.35}, "neighbours": {"Ca": "9 O at 2.35 to 2.82 Å", "Pd": "4 O at 2.01 Å [PdO₄ square, angles 82 to 98°]", "P": "4 O (1 at 1.51, 1 at 1.52 and 2 at 1.57 Å)", "O1": "1 P at 1.52 Å and 3 Ca (2 at 2.74 and 1 at 2.82 Å)", "O2": "1 P at 1.51 Å and 2 Ca at 2.35 and 2.36 Å", "O3": "1 P at 1.57 Å, 1 Pd at 2.01 Å (P–O–Pd 123°) and 2 Ca at 2.53 and 2.57 Å"}, "shortest_distances_of_other_pairs_Å": {"Ca–P": 3.09, "Ca–Pd": 3.62, "Ca–Ca": 3.88}, "lowest_mixture_of_other_formulas": [{"formula": "Ca2P2O7", "space_group": "P4_1", "share_of_atoms": 0.846, "formation_energy_eV_per_atom": -3.003}, {"formula": "PdO", "space_group": "P4_2/mmc", "share_of_atoms": 0.154, "formation_energy_eV_per_atom": -0.586, "structure_is_from": "the Materials Project"}], "energy_above_that_mixture_meV_per_atom": 37}, "structure": {"cell": {"a": 11.203, "b": 5.095, "c": 6.298, "beta": 107.99}, "sites": [["Ca", "4i", 0.3349, 0, 0.2786], ["Pd", "2a", 0, 0, 0], ["P", "4i", 0.3465, 0, 0.7756], ["O", "4i", 0.2147, 0, 0.6108], ["O", "4i", 0.4478, 0, 0.6629], ["O", "8j", 0.1425, 0.258, 0.0656]], "relaxed_in": "r²SCAN", "before_relaxation": {"source": "a calculated one, made by putting other elements into a structure from the Materials Project or the Crystallography Open Database and relaxing it with the learned potential PET-OMat", "space_group": "C2/m", "cell": {"a": 11.281, "b": 5.153, "c": 6.407, "beta": 107.41}, "sites": [["Ca", "4i", 0.3351, 0, 0.2801], ["Pd", "2a", 0, 0, 0], ["P", "4i", 0.3475, 0, 0.7764], ["O", "4i", 0.2154, 0, 0.617], ["O", "4i", 0.4478, 0, 0.6609], ["O", "8j", 0.1416, 0.2578, 0.0665]]}}, "notes_on_the_results": {"notes": ["In a separate calculation of its elastic constants at 0 K, a strain lowered the structure's energy, so it came out mechanically unstable. These values are for it undistorted.", "Through its 9 O, Ca shares edges with 5 Ca, 1 Pd and 4 P, and corners with 2 Ca, 2 Pd and 1 P. Through its 4 O, Pd shares edges with 2 Ca, and corners with 4 Ca and 4 P. Through its 4 O, P shares edges with 4 Ca, and corners with 1 Ca and 2 Pd.", "The formation energy is relative to fcc Ca, fcc Pd (ferromagnetic in r²SCAN, unlike the real metal; the moments lower that metal by about 10 meV per Pd atom), black P (measured enthalpies usually start from red P or else from white P, which lies higher) and O₂ molecules.", "No moments survive from a start with parallel spins.", "The band gap is direct, at a point near k = (0, 0.49, 0.5). The valence bands are as high at the zone-boundary point k = (0.5, 0.5, 0), to within 0.01 eV. Here k is in the reciprocal axes of the conventional cell."]}, "run_times": {"relaxation_and_ground_state": ["The learned potential PET-MAD, first guess at the structure, which DFT may not use (13 atoms): 13 s on 4 vCPUs (AMD EPYC).", "r²SCAN single point, 2 runs (13 atoms): 11 s (50 k-points, spin-polarised) and 21 s (240 k-points) on 4 vCPUs (AMD EPYC).", "r²SCAN relaxation (13 atoms, 50 k-points, 5 steps): 13 s on 4 vCPUs (AMD EPYC).", "r²SCAN single point with band energies (13 atoms, 50 k-points, bands at 118 k-points): 8 s on 16 vCPUs (AMD EPYC).", "r²SCAN single point with band energies (13 atoms, 50 k-points, bands at 32 k-points): 11 s on 4 vCPUs (AMD EPYC).", "Together these used 6.7 vCPU-minutes."]}}